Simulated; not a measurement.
{"formula": "Mg5PdZn4", "space_group": "P4/mmm", "property": "orbital make-up of the electronic states", "method": {"name": "r²SCAN, with Löwdin's projections of the states", "program": "our DFT code", "known_error": "In our tests on 61 crystals, our DFT code and VASP agreed within 0.05 eV on a centre and 1 point on a share nine times in ten, but another choice of orbitals often changes a share by 10 to 60% of itself, and typically moves a centre by 0.1 eV, or by 0.3 for an early metal's d and 0.7 for a metal's p."}, "notes": ["Our DFT code projects the states on free atoms' orbitals, made orthogonal by Löwdin's method, and our own script averages over energy, so counts and shares are approximate.", "A shell's centre is the mean energy of the middle 80% of its filled states, over all its element's atoms, and its marks are the means around their 10% and 90% points. Its count includes its share of the bonds, so a formally empty shell has one too.", "In our tests against measurement (in arXiv:1505.05245 and arXiv:2007.11150), r²SCAN put the d states of Zn and Cd 1.6 to 3.2 eV too high.", "Energies are from the Fermi level, and states are counted down to −12 eV, or −17 for Zn 3d. A shell may have gaps between its marks, so its centre is a mean and needn't be a level. Weight in a distant band can pull a mark far out, and the centre too.", "Densities of states are of both spins, and are converged to about 5%, except beside narrow peaks and in dips. Those at the Fermi level are averaged over about 0.1 eV, so beside a steep edge they take in its tail."], "caution": "Some of these results are doubtful; see the notes after them.", "values": {"filled_shells": {"Pd 4d": {"electrons_per_atom": 9.7, "centre_eV": -3.34, "lower_mark_eV": -4.4, "upper_mark_eV": -2.3}, "Zn 3d": {"electrons_per_atom": 10.0, "centre_eV": -7.7, "lower_mark_eV": -7.9, "upper_mark_eV": -7.5}}, "states_at_the_fermi_level_per_eV_per_atom": 0.28, "mean_states_per_eV_per_atom_in_ranges_from_the_fermi_level": {"−1.5 to 0 eV": 0.3, "−0.3 to 0 eV": 0.29, "0 to 0.3 eV": 0.29, "0 to 1.5 eV": 0.29}, "shares_at_the_fermi_level_percent": {"Pd 4d": 4, "Zn 3d": 1, "the rest": 95}, "states_at_the_fermi_level_per_eV_per_atom_of_its_element": {"Pd 4d": 0.12, "Zn 3d": 0.004}}, "structure": {"cell": {"a": 3.237, "c": 16.235}, "sites": [["Mg", "1a", 0, 0, 0], ["Mg", "2g", 0, 0, 0.2041], ["Mg", "2g", 0, 0, 0.408], ["Pd", "1d", 0.5, 0.5, 0.5], ["Zn", "2h", 0.5, 0.5, 0.1012], ["Zn", "2h", 0.5, 0.5, 0.3079]], "relaxed_in": "r²SCAN", "starting_structure": "a calculated one from the Alexandria database"}, "ground_state": {"method": "r²SCAN", "program": "our DFT code", "energy_above_hull_meV_per_atom": 56, "magnetic_order": "none"}, "notes_on_the_results": {"notes": ["Within 1.5 eV of the Fermi level the density of states, per eV and atom and averaged over about 0.1 eV, is highest (0.35) at −1.25 eV. Within 1.5 eV of the Fermi level it is lowest (0.26) at +0.45 eV.", "The rest of the states lies in shells that aren't named, such as most elements' outer s, or in no orbital, as between the atoms. At the Fermi level it is so large that the named shells are a poor description. Most metals' empty p shells aren't projected on, so their neighbours' counts and shares take in part of that weight."]}, "run_times": {"this_property": ["Our DFT code, r²SCAN single point with density of states (10 atoms, 363 k-points, 1,600-point k-mesh for the density of states): 14 s on 16 vCPUs (AMD EPYC)."]}}